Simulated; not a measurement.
{"series": "Guests put into the same voids of amorphous W₃₆Si₁₄N₅₀, in which only the guest changes", "guest": "Pd", "host": "amorphous W₃₆Si₁₄N₅₀", "what": "One extra Pd atom, put in turn into each cell's roomiest void and the roomiest that lies 4.5 Å or more from that, and the lowest way that was found out of the place in which it comes to rest. That can be the site of a host atom, which it has pushed away. These are single hops, often uphill or with neighbours moving too, and not a path across the film.", "method": "Plane-wave PAW DFT in our DFT code, in neutral cells at the host's own lattice, with a Gaussian smearing of 0.1 eV and no vibrational terms. r²SCAN relaxed the atoms to about 0.025 eV/Å, and ran climbing-image elastic bands to 0.06, at the one k-point (¼, ¼, ¼) and without the program's default test that a top has only one unstable direction. Its energies are single points with a search for lower electronic states, on a shifted 2×2×2 mesh, with a smooth cutoff centred on 510 eV, and are extrapolated to no smearing. PBEsol and RPBE have the same structures, scaled to the host's volume in that functional, with no relaxation or search of their own, so a very low barrier can come out negative. They start from r²SCAN's state, or for a foreign guest from V to Ni afresh, with a moment on it.", "search": "The learned potential PET-MAD-S 1.6 let the guest fall, up to six times, to any lower state that it found within 2 Å or behind a barrier under 0.3 eV. It then pulled it in up to 16 directions until it rested in a well 2 Å or more away, and relaxed up to six of those paths. r²SCAN ran up to four of the lowest. From r²SCAN's start, another learned potential then made bands to up to 32 points around the guest, and r²SCAN ran up to three of the lowest. Where r²SCAN met a lower start, both searches proposed again from there, for up to six rounds in all. r²SCAN's lowest band from the last start that moves the guest 1.8 Å or more is given, with any that ends in a well preferred. In 1 of the voids a like guest's result pointed to a much lower path or site, so its path, or its whole structure with this guest in its place, was tried too, with more rounds from any lower start. ", "definitions": "The solution energy is the cell's with the guest, less the host's and that of an atom of the guest's element. Where the host relaxed to a lower state once the guest was taken out, that state is the reference (host_settled_by_eV). The barrier is the path's top over its start, and the top over the element is the sum of those two. Any settling of the glass along the path counts in its top and end. Where the guest's resting place includes the chief moves of a still lower state, which the same cell reached once a guest was taken out in another run, that one is the reference (host_settled_in_another_run_by_eV). An element's reference is its crystal, relaxed in each functional: face-centred cubic Pd (μB an atom: 0.4 in r²SCAN, 0.2 in PBEsol, 0.4 in RPBE, though the real metal is no magnet). A rate is (kT/h) exp(−barrier/kT), with that prefactor assumed, for a guest that is already at the start. It ignores the hop back, and so is no rate of diffusion. Neighbours lie within 0.45 Å of the sum of the two covalent radii. Charges and volumes are Bader's, and are null where the program warned of unstable basins at or beside the guest, and for Be, whose charges proved erratic. Moments are Hirshfeld's, and in a host that is otherwise no magnet a small one on the cell alone may be an artefact. atoms_near lists those within 3.6 Å of the guest, by their x, y and z from it in Å. band is at the one k-point, and gives each image's distance of the guest from its start in Å, and its energy in eV. Of the other bands, an unfinished one was usually stopped as too high, so its top is no saddle, and one to no well ends under 0.05 eV below its top. band's_warnings are the program's own codes. estimated_change_at_a_relaxed_volume_eV comes from the pressures and the bulk modulus, and isn't included in any value.", "lab_check": "This missed its check. It rests on three loose measurements of Cu's activation energy, with a mark of 25% on average. The last probably includes the energy of solution, and our mean top over the element is 58% under it. We found no value that we could use for amorphous Ta–N, Ta–Si–N, Ti–Si–N, W–N or a carbide. In 32 scored cases in metallic glasses the same barrier was on average 53% off, and too low in all. So these single hops' barriers and rates shouldn't be taken for those of long-range diffusion. No solution energy was checked.", "known_errors": "Sites differ, so in nitrides and carbides a case's mean solution energy has a standard error of about 0.24 eV (34% of its typical size), and its mean barrier one of 0.23 eV (18%). In other hosts those are 0.16 eV (26%) and 0.18 eV (16%). A missed path leaves a barrier too high, and a missed site leaves a solution energy too high and usually its barrier too low. A settling of the glass that no run exposed counts as binding, and leaves a solution energy too low. The later rounds of the search lowered the first round's top by over 0.1 eV in 161 of 791 voids. In 5% of hops the motion across the top is chiefly the host's, so the barrier of the guest's own step may differ. In 15 cases, a search twice as hard from another seed moved 90 solution energies by a mean of 0.24 eV (31% of their mean size): 22 down and 14 up by over 0.1 eV, and at worst by 2.0. It moved 88 barriers by a mean of 0.29 eV (22% of their mean size): 22 down and 24 up by over 0.1 eV, and at worst by 2.5. It moved those 15 cases' mean barriers by a mean of 0.16 eV (12% of their mean size). Going from the one k-point to the mesh moved 1309 barriers of voids and vacancies by a mean of 0.05 eV (5% of their mean size), and a 3×3×3 mesh then moved 16 voids' barriers by a mean of 0.02 eV (1% of their mean size). VASP's r²SCAN, on the same structures, differed from 23 barriers by a mean of 0.005 eV (0.5% of their mean size). The test of a top's order left 13 voids' barriers unchanged, 12 of them in metallic glasses. Three more, in trial cells of nitrides, gave no comparison, as the repeat found a lower start. No larger cell was tried.", "the_host": {"cells": "3 periodic cells with no surface, chosen from four or five for a low energy and no strong Bragg peak, though so small a cell can be partly ordered or demixed. Learned potentials quenched them from the melt (NEP89, under 1 GPa, at about 100 K/ps; PET-MAD-S 1.6 at about 200 K/ps), with springs to keep hot anions from pairing. The learned PET-MAD-S 1.6 annealed each briefly and kept whichever of 410 or more local disturbances, swaps of unlike atoms among them, lowered it, and r²SCAN relaxed it to about zero stress. Such a glass can still settle further, and a deposited film can be more porous, less pure or crystalline.", "atoms_in_a_cell": {"N": 56, "Si": 16, "W": 40}, "in_r²SCAN_without_spin": {"density_g_cm3": 10.64, "one_cell's_rough_bulk_modulus_GPa": 210, "states_at_the_Fermi_level_per_eV_and_atom": 0.23}}, "over_the_voids": {"solution_energy_eV": {"count": 6, "mean": {"r²SCAN": 0.51, "PBEsol": 0.38, "RPBE": 0.72}, "r²SCAN's_range": [-0.41, 1.33], "r²SCAN's_standard_error": 0.27, "methods'_agreement_beyond_0.05_eV": {"on_each_member's_sign": {"agree": 5, "disagree": 1}, "on_each_pair's_order": {"agree": 14, "disagree": 0, "too_close_to_tell": 1}}}, "barrier_eV": {"count": 6, "mean": {"r²SCAN": 0.98, "PBEsol": 0.94, "RPBE": 0.9}, "r²SCAN's_range": [0.53, 2.04], "r²SCAN's_standard_error": 0.22, "methods'_agreement_beyond_0.05_eV": {"on_each_member's_sign": {"agree": 6, "disagree": 0}, "on_each_pair's_order": {"agree": 13, "disagree": 0, "too_close_to_tell": 2}}}, "top_over_the_element_eV": {"count": 6, "mean": {"r²SCAN": 1.49, "PBEsol": 1.31, "RPBE": 1.62}, "r²SCAN's_range": [0.89, 2.06], "r²SCAN's_standard_error": 0.17, "methods'_agreement_beyond_0.05_eV": {"on_each_member's_sign": {"agree": 6, "disagree": 0}, "on_each_pair's_order": {"agree": 14, "disagree": 0, "too_close_to_tell": 1}}}}, "voids": [{"cell": 1, "solution_energy_eV": {"r²SCAN": 0.65, "PBEsol": 0.61, "RPBE": 0.96}, "barrier_eV": {"r²SCAN": 0.53, "PBEsol": 0.54, "RPBE": 0.42}, "top_over_the_element_eV": {"r²SCAN": 1.18, "PBEsol": 1.15, "RPBE": 1.38}, "end_over_start_eV": {"r²SCAN": 0.33, "PBEsol": 0.31, "RPBE": 0.23}, "log10_of_the_hop's_rate_per_s": {"100 °C": {"r²SCAN": 5.7, "PBEsol": 5.6, "RPBE": 7.3, "spread": 1.7}, "400 °C": {"r²SCAN": 9.2, "PBEsol": 9.1, "RPBE": 10.0, "spread": 0.9}}, "in_r²SCAN": {"start's_distance_from_the_void_Å": 1.7, "at_the_start": {"neighbours": {"N": {"count": 3, "shortest_Å": 2.11, "mean_Å": 2.16}, "W": {"count": 1, "shortest_Å": 2.69, "mean_Å": 2.69}}, "charge_e": 0.34, "volume_Å³": 22.7, "moment_μB": 0.0, "atoms_near": "N -0.01 -2.08 -0.33; N 0.25 1.78 1.16; N -0.31 0.99 -1.97; W -0.06 2.57 -0.79; N -2.11 2.05 -0.47; Si 1.24 -2.44 -1.42; N 1.35 -1.32 -2.76; W -1.30 -3.19 0.41; W -1.82 0.13 -2.98; N -3.39 -0.29 1.08; N -0.47 0.28 3.53; W 0.92 0.60 -3.43"}, "host_atoms_displaced_over_1_Å_at_the_start": {}, "rise_in_the_cell's_pressure_on_insertion_GPa": -0.07, "estimated_change_at_a_relaxed_volume_eV": {"solution_energy": 0.0, "barrier": 0.0}, "at_the_top": {"neighbours": {"N": {"count": 2, "shortest_Å": 2.26, "mean_Å": 2.3}, "Si": {"count": 1, "shortest_Å": 2.94, "mean_Å": 2.94}, "W": {"count": 3, "shortest_Å": 2.55, "mean_Å": 2.91}}, "charge_e": 0.19, "volume_Å³": 20.5, "moment_μB": 0.0, "atoms_near": "N -0.93 1.36 1.55; N -1.62 0.59 -1.59; W -1.27 2.17 -0.41; N 2.30 0.31 -1.38; N -1.22 -2.50 0.06; Si 1.84 -1.31 -1.88; N 0.14 -1.78 -2.40; W -0.37 0.15 -2.97; N 1.64 -2.45 -0.57; Si 0.00 -2.88 -1.04; N 2.48 -0.71 1.87; W 0.65 2.73 1.55; N 2.47 1.86 1.36; Si 3.16 1.31 -0.18; N 0.24 3.55 -0.38"}, "moving_most_across_the_top": "the guest", "at_the_end": {"neighbours": {"N": {"count": 2, "shortest_Å": 2.2, "mean_Å": 2.26}, "Si": {"count": 2, "shortest_Å": 2.83, "mean_Å": 2.84}, "W": {"count": 3, "shortest_Å": 2.55, "mean_Å": 2.81}}, "charge_e": 0.12, "volume_Å³": 19.5, "moment_μB": 0.0}, "jump_Å": 1.96, "neighbours_left_behind": 2, "other_atoms_that_moved_over_1_Å": [], "band": [[0.0, 0.0], [0.3, 0.09], [0.7, 0.28], [1.0, 0.46], [1.4, 0.54], [1.7, 0.44], [2.0, 0.36]], "other_bands'_tops_eV": ["0.57", "0.57", "0.93 (unfinished)", "0.99 (unfinished)"], "moved_with_spin": false, "rise_in_the_cell's_pressure_from_start_to_top_GPa": 0.31}}, {"cell": 1, "solution_energy_eV": {"r²SCAN": 1.0, "PBEsol": 0.9, "RPBE": 1.04}, "barrier_eV": {"r²SCAN": 0.7, "PBEsol": 0.67, "RPBE": 0.81}, "top_over_the_element_eV": {"r²SCAN": 1.71, "PBEsol": 1.57, "RPBE": 1.85}, "end_over_start_eV": {"r²SCAN": 0.52, "PBEsol": 0.43, "RPBE": 0.65}, "log10_of_the_hop's_rate_per_s": {"100 °C": {"r²SCAN": 3.4, "PBEsol": 3.8, "RPBE": 1.9, "spread": 1.9}, "400 °C": {"r²SCAN": 7.9, "PBEsol": 8.1, "RPBE": 7.1, "spread": 1.0}}, "in_r²SCAN": {"start's_distance_from_the_void_Å": 2.3, "at_the_start": {"neighbours": {"N": {"count": 1, "shortest_Å": 2.48, "mean_Å": 2.48}, "Si": {"count": 1, "shortest_Å": 2.23, "mean_Å": 2.23}, "W": {"count": 5, "shortest_Å": 2.52, "mean_Å": 2.9}}, "charge_e": -0.55, "volume_Å³": 19.3, "moment_μB": 0.0, "atoms_near": "Si 0.00 -1.99 -1.02; N 0.42 1.33 2.05; W -0.58 -0.84 2.30; N -0.27 2.37 -1.01; N -1.89 0.28 -1.84; W 0.77 2.54 0.60; N 0.29 -1.32 -2.66; W 1.85 -2.14 0.96; N 1.44 -0.98 2.50; W -2.80 -1.20 0.07; N 2.97 -0.74 0.10; Si -1.93 2.00 -1.48; N -2.54 -0.07 1.86; W 2.54 0.64 1.85; N -1.47 -2.75 -0.77; Si -0.84 -0.12 -3.15; W -1.03 -3.11 1.30; N 1.48 -2.99 -1.15; N 2.67 2.38 0.27"}, "host_atoms_displaced_over_1_Å_at_the_start": {}, "rise_in_the_cell's_pressure_on_insertion_GPa": 2.23, "estimated_change_at_a_relaxed_volume_eV": {"solution_energy": -0.09, "barrier": 0.08}, "at_the_top": {"neighbours": {"N": {"count": 2, "shortest_Å": 2.24, "mean_Å": 2.33}, "Si": {"count": 2, "shortest_Å": 2.45, "mean_Å": 2.63}, "W": {"count": 1, "shortest_Å": 2.79, "mean_Å": 2.79}}, "charge_e": 0.0, "volume_Å³": 18.6, "moment_μB": 0.0, "atoms_near": "N -1.39 1.67 0.56; N -0.80 -2.04 -1.03; Si -1.81 -0.70 -1.49; N 2.33 0.53 -0.99; W -0.30 1.75 2.15; Si -1.06 -2.49 0.76; N 1.88 -1.47 1.66; N 1.61 1.65 1.85; Si 1.98 -0.55 -2.22; N -3.03 -0.44 -0.27; Si -1.20 2.80 -0.78; N 2.06 -2.05 -1.35; N -0.11 2.51 -2.06; Si 0.71 -3.01 -1.08; Si -3.06 1.28 0.10; N -1.76 0.34 -2.84; N 0.77 -0.07 -3.41; Si -0.38 1.30 -3.24; W 3.37 -0.97 0.38"}, "moving_most_across_the_top": "the guest", "at_the_end": {"neighbours": {"N": {"count": 2, "shortest_Å": 2.14, "mean_Å": 2.18}, "Si": {"count": 2, "shortest_Å": 2.41, "mean_Å": 2.53}, "W": {"count": 1, "shortest_Å": 2.7, "mean_Å": 2.7}}, "charge_e": -0.09, "volume_Å³": 19.0, "moment_μB": 0.0}, "jump_Å": 2.61, "neighbours_left_behind": 6, "other_atoms_that_moved_over_1_Å": [], "band": [[0.0, 0.0], [0.5, 0.24], [1.2, 0.26], [1.5, 0.53], [2.0, 0.73], [2.4, 0.66], [2.6, 0.57]], "other_bands'_tops_eV": ["0.78", "1.24", "1.46 (unfinished)"], "moved_with_spin": false, "rise_in_the_cell's_pressure_from_start_to_top_GPa": -1.27}}, {"cell": 2, "solution_energy_eV": {"r²SCAN": -0.41, "PBEsol": -0.46, "RPBE": -0.1}, "barrier_eV": {"r²SCAN": 2.04, "PBEsol": 1.84, "RPBE": 1.87}, "top_over_the_element_eV": {"r²SCAN": 1.63, "PBEsol": 1.38, "RPBE": 1.77}, "end_over_start_eV": {"r²SCAN": 1.88, "PBEsol": 1.69, "RPBE": 1.67}, "log10_of_the_hop's_rate_per_s": {"100 °C": {"r²SCAN": -14.7, "PBEsol": -12.0, "RPBE": -12.3, "spread": 2.7}, "400 °C": {"r²SCAN": -2.1, "PBEsol": -0.6, "RPBE": -0.8, "spread": 1.5}}, "in_r²SCAN": {"start's_distance_from_the_void_Å": 1.1, "at_the_start": {"neighbours": {"N": {"count": 1, "shortest_Å": 2.15, "mean_Å": 2.15}, "W": {"count": 4, "shortest_Å": 2.66, "mean_Å": 2.74}}, "charge_e": -0.22, "volume_Å³": 19.4, "moment_μB": 0.0, "atoms_near": "N -0.80 1.84 -0.77; W 2.27 -1.01 0.96; W 2.12 1.75 -0.07; N -2.11 -1.67 0.60; W -0.09 -2.65 0.79; W 0.95 0.49 2.59; N 1.15 -0.65 -2.66; N 0.69 -1.55 2.45; Si -2.48 1.55 -1.00; N 0.16 -2.99 -1.19; N 0.04 2.25 2.33; N -2.97 1.18 0.67; N 3.26 -0.02 -0.41; Si 0.05 2.70 -1.99; W -1.89 -2.65 -1.22; N -2.86 0.31 -2.10; Si -3.35 -0.48 1.12; W -0.14 3.51 0.63"}, "host_atoms_displaced_over_1_Å_at_the_start": {}, "rise_in_the_cell's_pressure_on_insertion_GPa": 0.47, "estimated_change_at_a_relaxed_volume_eV": {"solution_energy": 0.0, "barrier": -0.01}, "at_the_top": {"neighbours": {"N": {"count": 3, "shortest_Å": 2.13, "mean_Å": 2.2}, "Si": {"count": 2, "shortest_Å": 2.85, "mean_Å": 2.86}, "W": {"count": 4, "shortest_Å": 2.52, "mean_Å": 2.88}}, "charge_e": 0.1, "volume_Å³": 17.8, "moment_μB": 0.0, "atoms_near": "N 1.04 1.37 1.26; N -2.09 0.19 -0.67; N 0.11 0.79 -2.13; W 1.96 -0.39 1.54; W 0.91 2.57 -0.56; Si -2.44 -1.47 -0.15; Si -1.55 0.57 -2.34; W -2.07 1.96 0.40; N -1.17 -2.65 -0.66; N 1.52 -2.37 1.07; W 3.07 0.78 -1.04; N 0.69 -1.10 3.26; W -0.07 2.86 2.04; Si 0.44 -2.57 2.40"}, "moving_most_across_the_top": "the guest", "at_the_end": {"neighbours": {"N": {"count": 2, "shortest_Å": 2.09, "mean_Å": 2.09}, "Si": {"count": 1, "shortest_Å": 2.64, "mean_Å": 2.64}, "W": {"count": 4, "shortest_Å": 2.6, "mean_Å": 2.85}}, "charge_e": 0.1, "volume_Å³": 17.0, "moment_μB": 0.0}, "jump_Å": 2.4, "neighbours_left_behind": 4, "other_atoms_that_moved_over_1_Å": [], "band": [[0.0, 0.0], [0.3, 0.15], [0.6, 0.48], [1.0, 1.15], [1.4, 1.7], [1.8, 2.06], [2.2, 1.93], [2.4, 1.87]], "other_bands'_tops_eV": ["2.06", "2.09", "2.09", "3.36 (unfinished)"], "proposed_paths_that_gave_no_band": 1, "moved_with_spin": false, "rise_in_the_cell's_pressure_from_start_to_top_GPa": 0.61}}, {"cell": 2, "solution_energy_eV": {"r²SCAN": 0.63, "PBEsol": 0.46, "RPBE": 0.65}, "barrier_eV": {"r²SCAN": 0.84, "PBEsol": 0.84, "RPBE": 0.77}, "top_over_the_element_eV": {"r²SCAN": 1.46, "PBEsol": 1.3, "RPBE": 1.43}, "end_over_start_eV": {"r²SCAN": 0.5, "PBEsol": 0.46, "RPBE": 0.41}, "log10_of_the_hop's_rate_per_s": {"100 °C": {"r²SCAN": 1.6, "PBEsol": 1.6, "RPBE": 2.4, "spread": 0.8}, "400 °C": {"r²SCAN": 6.9, "PBEsol": 6.9, "RPBE": 7.4, "spread": 0.5}}, "in_r²SCAN": {"start's_distance_from_the_void_Å": 2.1, "at_the_start": {"neighbours": {"N": {"count": 1, "shortest_Å": 2.16, "mean_Å": 2.16}, "Si": {"count": 2, "shortest_Å": 2.48, "mean_Å": 2.67}, "W": {"count": 5, "shortest_Å": 2.56, "mean_Å": 2.83}}, "charge_e": null, "moment_μB": 0.0, "cell's_moment_μB": 0.5, "atoms_near": "N 1.48 0.44 -1.51; Si 1.37 -1.08 1.76; W -1.17 -0.84 2.11; N -0.68 -1.19 -2.29; W 1.50 2.15 -0.55; W 1.25 -1.50 -1.90; Si -1.20 2.55 -0.42; N -0.95 1.35 2.34; W 0.97 1.24 2.54; N -2.87 -0.63 0.87; W 3.17 -0.10 -0.37; N -1.26 -2.82 1.34; N -2.86 0.67 -1.77; N 1.15 2.98 1.26; N 0.24 -3.27 -1.12; Si -1.39 -3.25 -0.35"}, "host_atoms_displaced_over_1_Å_at_the_start": {"N": 1}, "rise_in_the_cell's_pressure_on_insertion_GPa": 2.49, "estimated_change_at_a_relaxed_volume_eV": {"solution_energy": -0.11, "barrier": -0.17}, "at_the_top": {"neighbours": {"N": {"count": 1, "shortest_Å": 2.04, "mean_Å": 2.04}, "Si": {"count": 1, "shortest_Å": 2.18, "mean_Å": 2.18}, "W": {"count": 7, "shortest_Å": 2.58, "mean_Å": 2.93}}, "charge_e": -0.76, "volume_Å³": 19.5, "moment_μB": 0.0, "atoms_near": "N 0.34 0.64 -1.91; Si 0.44 -1.10 1.83; W 0.36 2.39 -0.91; W 0.21 -1.34 -2.28; W 0.05 1.45 2.26; W -2.08 -0.60 1.71; W 2.46 0.16 -1.83; N -1.91 1.53 1.93; N 2.20 -1.80 -1.40; N 0.12 3.18 0.89; W 2.23 2.31 0.99; N -1.72 -1.03 -2.70; W 2.41 -2.31 0.69; N 2.46 2.24 -0.98; N -0.81 -3.09 -1.50; N -2.26 -2.60 0.96"}, "moving_most_across_the_top": "the guest", "at_the_end": {"neighbours": {"N": {"count": 1, "shortest_Å": 2.19, "mean_Å": 2.19}, "Si": {"count": 1, "shortest_Å": 2.15, "mean_Å": 2.15}, "W": {"count": 8, "shortest_Å": 2.62, "mean_Å": 2.86}}, "charge_e": -0.99, "volume_Å³": 18.7, "moment_μB": 0.0}, "jump_Å": 1.98, "neighbours_left_behind": 1, "other_atoms_that_moved_over_1_Å": ["W 1.2"], "band": [[0.0, 0.0], [0.0, 0.07], [0.1, 0.37], [0.1, 0.65], [0.1, 0.37], [0.1, 0.3], [0.4, 0.45], [0.7, 0.63], [1.1, 0.78], [1.6, 0.61], [2.0, 0.44]], "other_bands'_tops_eV": ["0.79", "0.70 (to no well)", "1.95 (unfinished)", "2.34 (unfinished)"], "moved_with_spin": false, "rise_in_the_cell's_pressure_from_start_to_top_GPa": 1.43}}, {"cell": 3, "solution_energy_eV": {"r²SCAN": -0.16, "PBEsol": -0.36, "RPBE": 0.25}, "barrier_eV": {"r²SCAN": 1.05, "PBEsol": 1.04, "RPBE": 0.91}, "top_over_the_element_eV": {"r²SCAN": 0.89, "PBEsol": 0.68, "RPBE": 1.15}, "end_over_start_eV": {"r²SCAN": 0.94, "PBEsol": 0.89, "RPBE": 0.79}, "log10_of_the_hop's_rate_per_s": {"100 °C": {"r²SCAN": -1.3, "PBEsol": -1.1, "RPBE": 0.7, "spread": 2.0}, "400 °C": {"r²SCAN": 5.3, "PBEsol": 5.4, "RPBE": 6.4, "spread": 1.1}}, "host_settled_in_another_run_by_eV": {"r²SCAN": 0.83}, "in_r²SCAN": {"start's_distance_from_the_void_Å": 1.0, "at_the_start": {"neighbours": {"N": {"count": 2, "shortest_Å": 2.08, "mean_Å": 2.08}, "W": {"count": 5, "shortest_Å": 2.76, "mean_Å": 3.08}}, "charge_e": 0.1, "volume_Å³": 19.9, "moment_μB": 0.0, "cell's_moment_μB": 0.3, "atoms_near": "N -1.97 0.25 0.63; N 2.05 0.10 -0.34; W -0.50 -2.69 0.40; W 2.13 -1.58 0.91; Si 2.35 1.81 -0.38; N -0.23 -1.91 2.37; Si 0.23 -0.35 3.04; N -1.76 0.45 -2.52; W -1.54 1.32 2.36; N 1.45 2.87 0.63; W -3.22 -0.56 -0.63; W -2.23 -1.38 2.11; N -2.58 -2.27 0.29; W 1.16 2.17 2.52; N -0.59 3.24 -1.30; W 2.86 -1.16 -1.73; W -0.56 3.41 0.91"}, "host_atoms_displaced_over_1_Å_at_the_start": {"N": 1}, "rise_in_the_cell's_pressure_on_insertion_GPa": -0.03, "estimated_change_at_a_relaxed_volume_eV": {"solution_energy": 0.0, "barrier": -0.03}, "at_the_top": {"neighbours": {"N": {"count": 2, "shortest_Å": 2.37, "mean_Å": 2.43}, "Si": {"count": 1, "shortest_Å": 2.8, "mean_Å": 2.8}, "W": {"count": 6, "shortest_Å": 2.5, "mean_Å": 2.98}}, "charge_e": -0.05, "volume_Å³": 19.1, "moment_μB": 0.0, "atoms_near": "N -1.43 -1.43 -1.24; N 1.73 0.74 -1.63; W -0.69 -1.11 2.13; W 2.71 0.40 -0.04; Si -0.34 -2.78 0.01; N 1.92 1.60 1.42; W -2.44 0.24 -1.49; N -1.94 2.07 -0.83; N 2.48 -1.62 -0.12; N -0.93 0.41 -2.88; W -2.68 -1.79 0.32; W -0.24 -1.60 -2.82; N 1.17 -1.93 2.35; W 2.00 -0.03 2.58; N -2.78 -0.69 2.01"}, "moving_most_across_the_top": "the guest", "at_the_end": {"neighbours": {"N": {"count": 2, "shortest_Å": 2.3, "mean_Å": 2.33}, "Si": {"count": 1, "shortest_Å": 2.53, "mean_Å": 2.53}, "W": {"count": 7, "shortest_Å": 2.59, "mean_Å": 3.0}}, "charge_e": -0.15, "volume_Å³": 18.6, "moment_μB": 0.0, "cell's_moment_μB": 0.3}, "jump_Å": 2.83, "neighbours_left_behind": 5, "other_atoms_that_moved_over_1_Å": [], "band": [[0.0, 0.0], [0.5, 0.13], [1.0, 0.29], [1.4, 0.42], [1.9, 0.81], [2.3, 1.07], [2.8, 1.0]], "other_bands'_tops_eV": ["1.76", "2.02 (unfinished)", "6.39 (unfinished)"], "moved_with_spin": false, "rise_in_the_cell's_pressure_from_start_to_top_GPa": 0.59}}, {"cell": 3, "solution_energy_eV": {"r²SCAN": 1.33, "PBEsol": 1.1, "RPBE": 1.54}, "barrier_eV": {"r²SCAN": 0.72, "PBEsol": 0.69, "RPBE": 0.62}, "top_over_the_element_eV": {"r²SCAN": 2.06, "PBEsol": 1.79, "RPBE": 2.16}, "end_over_start_eV": {"r²SCAN": -0.56, "PBEsol": -0.53, "RPBE": -0.78}, "log10_of_the_hop's_rate_per_s": {"100 °C": {"r²SCAN": 3.1, "PBEsol": 3.5, "RPBE": 4.5, "spread": 1.4}, "400 °C": {"r²SCAN": 7.7, "PBEsol": 8.0, "RPBE": 8.5, "spread": 0.8}}, "in_r²SCAN": {"start's_distance_from_the_void_Å": 0.8, "at_the_start": {"neighbours": {"N": {"count": 3, "shortest_Å": 2.22, "mean_Å": 2.31}, "Si": {"count": 1, "shortest_Å": 2.83, "mean_Å": 2.83}, "W": {"count": 3, "shortest_Å": 2.73, "mean_Å": 2.87}}, "charge_e": 0.15, "volume_Å³": 17.1, "moment_μB": 0.0, "atoms_near": "N -0.90 1.66 1.16; N 1.33 -1.56 0.96; N -1.45 0.65 -1.86; N -0.54 -2.46 -0.71; W 1.09 2.29 1.02; Si -0.01 -2.69 0.87; W -1.80 2.16 -0.46; N 0.41 2.73 -0.83; Si -1.22 0.83 2.61; W 2.20 1.65 -1.24; Si 2.60 -1.54 -0.33; Si -0.32 0.13 -3.04; N 2.72 1.17 0.77; N -0.17 -0.46 3.05; N 2.81 -0.28 -1.56; Si 1.41 -1.12 2.69; Si 0.57 -2.71 -2.02; N 1.05 1.20 -3.03; N 0.56 -1.34 -3.12; N -3.15 -1.62 -0.07; N -1.36 -2.64 1.96"}, "host_atoms_displaced_over_1_Å_at_the_start": {}, "rise_in_the_cell's_pressure_on_insertion_GPa": 0.43, "estimated_change_at_a_relaxed_volume_eV": {"solution_energy": 0.0, "barrier": -0.01}, "at_the_top": {"neighbours": {"N": {"count": 4, "shortest_Å": 2.19, "mean_Å": 2.33}, "Si": {"count": 3, "shortest_Å": 2.74, "mean_Å": 2.83}, "W": {"count": 3, "shortest_Å": 2.59, "mean_Å": 2.84}}, "charge_e": 0.2, "volume_Å³": 16.5, "moment_μB": 0.0, "atoms_near": "N 0.69 1.83 0.99; N -1.72 -1.50 -0.18; N 0.02 1.02 -2.06; N 0.92 -2.20 -0.83; W -0.29 2.50 -0.60; W -1.91 0.25 -1.93; Si 0.29 1.12 2.49; N -1.18 0.21 2.59; Si -0.77 -2.46 -1.24; Si 1.49 -2.38 0.76; N 0.14 -2.35 1.87; W -1.91 -1.84 1.78; N 2.82 -1.26 0.85; N 1.33 -0.16 2.95; N -0.96 -1.55 -2.69; Si 1.15 0.44 -3.20"}, "moving_most_across_the_top": "the guest", "at_the_end": {"neighbours": {"N": {"count": 2, "shortest_Å": 2.2, "mean_Å": 2.27}, "Si": {"count": 2, "shortest_Å": 2.49, "mean_Å": 2.69}, "W": {"count": 6, "shortest_Å": 2.66, "mean_Å": 2.81}}, "charge_e": -0.26, "volume_Å³": 16.8, "moment_μB": 0.0, "cell's_moment_μB": 0.7}, "jump_Å": 2.9, "neighbours_left_behind": 6, "other_atoms_that_moved_over_1_Å": [], "band": [[0.0, 0.0], [0.8, 0.43], [1.5, 0.74], [2.0, 0.57], [2.6, -0.02], [2.8, -0.34], [2.9, -0.52]], "other_bands'_tops_eV": ["0.74", "1.96 (unfinished)", "3.66 (unfinished)"], "moved_with_spin": false, "rise_in_the_cell's_pressure_from_start_to_top_GPa": 0.61}}], "run_times": ["a search for paths on the learned potential PET-MAD-S 1.6 (113 atoms): 2,728 s on 16 vCPUs (AMD EPYC).", "r²SCAN relaxations and elastic bands in our DFT code, for a guest in a void, 15 runs (113 atoms): 31 to 106 s each on one H100.", "searches for saddles and their ends with a learned potential, and not DFT, 6 runs (113 atoms): 35 to 60 s each on one shared H100.", "searches for lower electronic states, and single points in r²SCAN, PBEsol and RPBE, in our DFT code, 8 runs (112 to 113 atoms): 31 to 115 s each on one H100.", "a search for paths on the learned potential PET-MAD-S 1.6, 2 runs (113 atoms): 1,755 to 2,269 s each on 4 vCPUs (AMD EPYC).", "r²SCAN relaxation of an element's crystal in our DFT code (1 atoms): 9 s on 8 vCPUs (AMD EPYC).", "PBEsol relaxation of an element's crystal in our DFT code (1 atoms): 9 s on 8 vCPUs (AMD EPYC).", "RPBE relaxation of an element's crystal in our DFT code (1 atoms): 8 s on 8 vCPUs (AMD EPYC).", "searches for lower electronic states, and single points in r²SCAN, PBEsol and RPBE, in our DFT code, 2 runs (112 atoms): 36 to 47 s each on one H200."]}